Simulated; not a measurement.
{"formula": "Cs2Sb4O7", "space_group": "P-1", "property": "Bader charges", "method": {"name": "r²SCAN, with Bader's analysis of the density", "program": "our DFT code", "known_error": "In our tests on over 100 crystals, our DFT code's and VASP's mean charges of an element differed by 0.01 e in the median, and by about 0.3 e at most, in perchlorates, where our DFT code's match a calculation with all the electrons."}, "notes": ["A Bader charge is not an oxidation state: in a salt it's usually smaller, and in an alloy it also counts how the atoms share the space.", "Our own script averages the atoms' charges, and gives any maximum of the density on a bond between two like atoms of a non-metal or metalloid to those atoms.", "The values leave out spin–orbit coupling.", "The remaining notes are on the crystal's structure and ground state.", "The gap in r²SCAN is typically 20 to 30% too narrow, by our tests."], "structure": {"cell": {"a": 7.269, "b": 8.35, "c": 10.192, "alpha": 102.5, "beta": 93.74, "gamma": 101.68}, "sites": [["Cs", "2i", 0.1832, 0.313, 0.4603], ["Cs", "2i", 0.2282, 0.6893, 0.8436], ["Sb", "2i", 0.0374, 0.8336, 0.2288], ["Sb", "2i", 0.2285, 0.1467, 0.0521], ["Sb", "2i", 0.3304, 0.5768, 0.1627], ["Sb", "2i", 0.4656, 0.0436, 0.6544], ["O", "2i", 0.0271, 0.0633, 0.1537], ["O", "2i", 0.0971, 0.5976, 0.2444], ["O", "2i", 0.0822, 0.2793, 0.9614], ["O", "2i", 0.3, 0.8756, 0.1836], ["O", "2i", 0.3338, 0.0118, 0.457], ["O", "2i", 0.3367, 0.3515, 0.2037], ["O", "2i", 0.496, 0.2927, 0.6722]], "relaxed_in": "r²SCAN", "starting_structure": "a calculated one from the Open Quantum Materials Database"}, "values": {"mean_charges_e": {"Cs": 0.86, "Sb": 1.86, "O": -1.31}, "mean_basin_volumes_Å3": {"Cs": 38.3, "Sb": 23.3, "O": 16.7}}, "ground_state": {"method": "r²SCAN", "program": "our DFT code", "energy_above_hull_meV_per_atom": 0, "magnetic_order": "none"}, "notes_on_the_results": {"notes": ["The basins leave out 2% of the cell, where the density is under 0.001 electrons per bohr³.", "The remaining notes are on the crystal's structure and ground state.", "An estimate puts this formula's other structure higher. It rests on a stored DFT result in our DFT code's r²SCAN+rVV10, shifted by a fit to the scale of our DFT code's r²SCAN. Only the shift depends on a structure that a learned potential relaxed."]}, "run_times": {"this_property": ["Our DFT code, r²SCAN single point with Bader charges (26 atoms, 72 k-points): 40 s on 16 vCPUs (Intel Xeon)."]}}